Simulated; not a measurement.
{"formula": "Y8CP3S4", "space_group": "R-3m", "property": "plasma frequency and Fermi velocity", "method": {"name": "r²SCAN", "program": "The DFT code and BoltzTraP2 26.3.1", "known_error": "In our tests on 28 metals, its plasma frequencies missed the measured ones by 13% in the median and were mostly too high, most of all in the magnets Fe and FeSn, at 1.7 and 2.6 times the measured."}, "notes": ["BoltzTraP2 interpolated the bands from 189 irreducible k-points. The sums over the Fermi surface are at 300 K, without spin–orbit coupling. The plasma frequency is Drude's, unscreened. All electrons are taken to have one mean free path λ, which isn't calculated. Correlations that make electrons heavier are left out."], "values": {"plasma_frequency_eV": 4.27, "rms_fermi_velocity_1e5_m_per_s": 7.18, "resistivity_times_mean_free_path_1e-16_ohm_m2": 20.2, "lowest_plasma_frequency_eV": 4.01, "highest_plasma_frequency_eV": 4.4, "resistivity_times_mean_free_path_along_best_axis_1e-16_ohm_m2": 19.5, "resistivity_times_mean_free_path_along_worst_axis_1e-16_ohm_m2": 21.8}, "structure": {"cell": {"a": 7.835, "c": 19.286}, "sites": [["Y", "6c", 0, 0, 0.2526], ["Y", "18h", 0.1571, 0.8429, 0.0764], ["C", "3a", 0, 0, 0], ["P", "9e", 0.5, 0, 0], ["S", "3b", 0, 0, 0.5], ["S", "9d", 0.5, 0, 0.5]], "relaxed_in": "r²SCAN", "starting_structure": "a calculated one from the Alexandria database"}, "ground_state": {"method": "r²SCAN", "program": "dft", "energy_above_hull_meV_per_atom": 23, "magnetic_order": "none"}, "notes_on_the_results": {"notes": ["The plasma frequency is 4.40 eV in the ab plane and 4.01 along c, with a root mean square of 4.27. On their own k-mesh, these sums have 0.29 states per eV and atom at the Fermi level.", "The resistivity times λ is 19.5 × 10⁻¹⁶ Ω m² in the ab plane and 21.8 along c, with a harmonic mean of 20.2."]}, "run_times": {"this_property": ["r²SCAN single point with band energies, 5 runs (16 atoms, 5×5×5 k-mesh): from 9 s (bands at 32 k-points) to 25 s (bands at 320 k-points) on 16 vCPUs (AMD EPYC), summing to 76 s.", "BoltzTraP2, band interpolation and Boltzmann transport, 3 runs (16 atoms, 4 bands): from 3 s (85 irreducible k-points) to 4 s (189 irreducible k-points) on 4 vCPUs (AMD EPYC), summing to 11 s.", "Together these used 21 vCPU-minutes."]}}